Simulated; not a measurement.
{"property": "adsorption energy", "adsorbate": "S", "adsorbate_name": "sulfur atom", "adsorbate_formula": "S", "surface": "a free monolayer of MoS₂", "series": ["Adsorption of single atoms on a free monolayer of MoS₂, changing the element"], "definition": "The energy of the slab with one adsorbate, less those of the relaxed clean slab and the free adsorbate, so that a negative one means binding. It has no zero-point, thermal or spin–orbit term.", "method": "Plane-wave PAW DFT, with a dipole correction and Gaussian smearing of 0.01 eV, extrapolated to none. r²SCAN+rVV10 relaxed the slabs at a cutoff of 570 eV with a shifted 2×2 mesh. rev-vdW-DF2, RPBE-D3, HSE06-D3 and ωB97M-V are self-consistent single points on those structures, at 510 eV (570 for ωB97M-V). D3 is the dftd3 library's, with zero damping for RPBE and Becke–Johnson damping for HSE06. The free adsorbate is in a box, at Γ. The DFT code's cutoffs are the middle of a smooth edge, and its single points have its search for lower electronic states. The slab's runs have no spin, and that with the adsorbate was tested for a magnetic state.", "slab": "The sheet has the bulk crystal's lattice, and one atom is held so that it can't drift. Its cell has 32 S and 16 Mo, and one adsorbate on one side, which is 0.72 per nm².", "search": "The learned potential PET-MAD with D3 proposed poses from 64 starts and 8 further moves. DFT took a few steps in 2 trials, starting with 0 or 2 unpaired electrons, and went on to relax 1. The search didn't look for reactions with the surface or for sites beneath it, which may lie lower. Starts were put in contact, so a barrier may lie between the gas and a structure here.", "known_errors": "Against 9 measured energies of hydrocarbons, N₂ and CO on graphite or graphene, r²SCAN+rVV10 passed our check. It missed them by 0.01 eV on average (3% of their mean), and changes between like cases by 0.02 eV (7%). The other methods' errors in the energies were 6% in rev-vdW-DF2 and 6% in RPBE-D3. None of those adsorbates had S, so this case counts as unchecked. In 76 adsorptions of molecules on silicon and, less often, its oxide and nitride, mostly weak ones, the mean differences from our values corrected to CCSD(T) were 8% (0.05 eV) for r²SCAN+rVV10, 10% for rev-vdW-DF2, 12% for ωB97M-V, 15% for RPBE-D3 and 17% for HSE06-D3. In 70 random cases, two searches that were at least as thorough as this one differed by over 0.05 eV in five (by up to 1.2 eV, or about 50%), and in a sixth only one of them found a minimum with the molecule whole. So a lower structure is missed in a few per cent or more. In 25 cases, 1.3 to 2 times the area moved the energy by 0.02 eV on average (1%), and 0.19 at most. In 27 cases on nine crystalline faces, a slab half as thick again moved it by 0.01 eV on average (1%) and 0.08 at most, but on rutile TiO₂(110) the thickness moved it by up to 0.3 eV (12%).", "adsorption_energy_eV": {"r²SCAN+rVV10": -2.02, "rev-vdW-DF2": -2.11, "RPBE-D3": -2.02, "HSE06-D3": -2.08, "ωB97M-V": -1.7}, "in_r²SCAN+rVV10": {"geometry": {"about": "A bond here is a distance within 0.4 Å of the sum of two covalent radii, or 0.3 Å with H.", "binding": "It is bonded to 1 S of the surface.", "bonds_to_the_surface": {"adsorbate S to surface S (which had bonds to 3 Mo)": {"ang": [1.93], "bond_index_ICOBI": [1.09]}}, "height_of_its_lowest_S_over_the_outermost_S_ang": 1.88, "largest_move_in_the_slab_but_for_H_ang": {"S": 0.07}, "shortest_distance_to_its_periodic_images_ang": 12.69}, "parts_of_the_energy_eV": {"straining_the_slab": 0.03, "joining_the_two_in_those_shapes": -2.05}, "rVV10's_term_within_the_whole_eV": -0.16, "bader_charges_e": {"net_on_the_adsorbate's_atoms": -0.12, "at_its_closest_bonds_before_and_after": {"surface S (which had bonds to 3 Mo)": [-0.66, -0.55]}}, "shift_of_the_vacuum_level_on_adsorption_eV": 0.18, "moments_muB": {"free_adsorbate": 2.0, "clean_slab": 0.0, "slab_with_the_adsorbate": 0.0, "of_which_on_the_adsorbate_by_hirshfeld": 0.0}, "vibrations": {"about": "Harmonic and unscaled. The slab is fixed but for atoms bonded to the adsorbate (unless 6.5 or more times as heavy as their partner), so some modes are partly the slab's. The zero-point change is with all of it fixed. The adsorbed list has only modes with over 12% of their kinetic energy on the adsorbate. Modes against the surface are rough, and those under 100 cm⁻¹ aren't listed.", "adsorbed_per_cm": [671], "change_of_zero_point_energy_on_adsorption_eV": 0.04}, "structure": {"about": "In Å, from the slab's nearest atom, with z along the outward normal.", "cell_ang": [[12.693, 0.0, 0.0], [-6.346, 10.992, 0.0], [0.0, 0.0, 20.0]], "adsorbate": ["S 0.00 0.00 1.93"], "nearest_atoms_of_the_slab": ["S 0.00 0.00 0.00", "S -1.59 2.74 0.05", "S -3.17 0.00 0.05", "S 1.59 2.74 0.05", "S -1.58 -2.75 0.05", "S 1.58 -2.75 0.05", "S 3.17 0.00 0.05", "Mo -1.61 0.93 -1.52", "Mo 1.61 0.93 -1.52", "Mo 0.00 -1.86 -1.52"]}}, "orbital_levels_from_the_vacuum_eV": {"about": "A thin slab's edges differ from a thick crystal's, and may be those of either face. An empty level within 1.2 eV of the vacuum is left out.", "r²SCAN+rVV10": {"clean_slab_over_the_whole_zone": {"highest_filled": -6.16, "lowest_empty": -4.4}, "free_adsorbate": {"highest_filled": -6.37, "lowest_empty": -5.07}, "clean_slab_on_the_mesh": {"highest_filled": -6.19, "lowest_empty": -4.34}, "with_the_adsorbate_on_the_mesh": {"highest_filled": -6.33, "lowest_empty": -4.52, "shares_of_those_on_the_adsorbate": [0.22, 0.0]}}, "HSE06": {"clean_slab_over_the_whole_zone": {"highest_filled": -6.38, "lowest_empty": -4.23}, "free_adsorbate": {"highest_filled": -7.0, "lowest_empty": -4.73}, "clean_slab_on_the_mesh": {"highest_filled": -6.44, "lowest_empty": -4.16}, "with_the_adsorbate_on_the_mesh": {"highest_filled": -6.57, "lowest_empty": -4.38, "shares_of_those_on_the_adsorbate": [0.14, 0.0]}}}, "runs_below": "They are those on the slab with its adsorbate, and any that ran out of memory. The references' had like inputs, and are left out with their warnings. The first steps were stopped after six on purpose, which the DFT code can call a failure.", "run_times": ["search for poses with the learned potential PET-MAD-S 1.6.0 and D3 (49 atoms): 137 s on 16 vCPUs (AMD EPYC).", "r²SCAN+rVV10 first steps from several poses in the DFT code (49 atoms): 190 s on 8 vCPUs (AMD EPYC).", "r²SCAN+rVV10 forces at displaced structures, for vibrations, in the DFT code (49 atoms): 345 s on 8 vCPUs (AMD EPYC).", "r²SCAN+rVV10 single point (49 atoms): 389 s on 8 vCPUs (AMD EPYC).", "rev-vdW-DF2 and RPBE single points (49 atoms): 109 s on 8 vCPUs (Intel Xeon).", "HSE06 single point (49 atoms): 450 s on 8 vCPUs (AMD EPYC).", "ωB97M-V single point (49 atoms): 4,804 s on 8 vCPUs (Intel Xeon)."]}